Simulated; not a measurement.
{"subject": "A step of wet etching: the In–O bond of InF₂(H₂O)–OIn(OH)₂(H₂O), attacked in water by H₃O⁺ (hydrolysis), with 3 further water molecules", "context": "The cluster is a free molecule that stands for one site of In₂O₃, with no lattice to hold it. A metal starts with at most four neighbours here, fewer than it has in many solids, and so may react far more easily than its film. Its levels include its uptake of water, which is taken to be fast, so they aren't like for like with a nonmetal's. It can take up only the case's own few waters, which it shares with any second metal, so it may still have too few. The etchant is met in acid baths. Clusters and etchants are crossed systematically, so this needn't be a workable etch, and one step's rate isn't a film's etch rate.", "cluster_smiles": "[OH][In]([OH])(<-[OH2])[O:2][In:1](<-[OH2])([F])[F]", "etchant_smiles": "[OH3+:3]", "numbered_atoms": "1 is the centre, 2 leaves it, and 3 or an atom like it attacks. Protons on N, O, S and halogens are free to move, so the names are of the starting forms.", "total_charge": 1, "method": {"search": "A learned potential (OrbMol-v2), with a correction for the solvent that we fitted to DFT, searched at random for the complexes, intermediates and saddles, with protons passing directly or by way of the other molecules. It kept only paths on which the named etchant breaks the named bond, though a water may bind the centre too, and which leave the cluster's other bonds whole. So an attack by another of the molecules, on another bond or on a capping group may be faster. It also left out structures with a further bridge to a metal, which can be much lower. Most of that search ran on a quicker network that we taught to copy the potential, which then refined the lowest. A second search tried more of the waters on each metal, and other ways of sharing them and their protons, at the minima and saddles of the likelier paths, and a third did so again at those that then seemed to decide the barrier. DFT converged those that seemed clearly lower, and ωB97M-V chose among them. B3LYP-D4 binds each of a metal's ligands about 10 kJ/mol more weakly than ωB97M-V. That, and its liking for H₃O⁺, were then allowed for in choosing those forms, the paths and the side wells. All structures are closed shells, so no path by way of radicals, or of the solid's own electrons and holes, was searched.", "structures_and_vibrations": "B3LYP-D4 in PySCF, in a C-PCM continuum of water with SMD's radii (but at least 2 Å for metals), then converged the lowest candidates, followed each saddle downhill to both its ends by relaxations in short steps, and gave the vibrations, by differences of its forces. Its basis is def2-SVP on H to F, and def2-TZVP on heavier atoms without the main groups' f functions, with diffuse functions on N, chalcogens and halogens. Every structure, vibration and energy here is from DFT or beyond. ", "energies": "Final energies are single points by PySCF, in the def2-TZVPD basis with density fitting, in SMD's continuum of water at 25 °C, with SMD18's radii for Br and I and at least 2 Å for each metal. Elements past Kr have def2's scalar-relativistic core potentials, and there is no other relativity, no spin–orbit coupling and no counterpoise correction. The second continuum is C-PCM, with 1.2 times the van der Waals radii (1.32 Å for H, and at least 2.4 Å for metals) and no surface tensions. The values in a vacuum are on the same structures. There most ions with two or more negative charges don't bind their last electrons, which only the basis holds in. CCSD(T) is a composite estimate of its basis limit in a vacuum, with ωB97M-V's solvation energy added: Hartree–Fock in quadruple zeta, MP2's correlation extrapolated from triple and quadruple zeta (both by PySCF), and Psi4's DLPNO-CCSD(T) less its local MP2 in triple zeta, with its normal cut-offs, but for a tight one on pairs and looser ones on triples. The bases are jun-cc-pV(n+d)Z for H, B to F and Al to Cl, cc-pwCVnZ for the d block, and aug-cc-pwCVnZ less its highest diffuse shell for the heavier p block, with core potentials from Cu on. The d block's outer cores and the heavier p block's d shells are correlated, and other cores are frozen. On 14 small reactions of ours, the local approximation was 0.014 eV (0.6% of their mean size) from canonical CCSD(T) on average, and at most 0.04 eV (3%), and bound every complex a little too weakly.", "charges_and_bond_orders": "Charges, Wiberg's bond orders (both in intrinsic atomic orbitals) and frontier levels are ωB97M-V's in SMD. Atoms are numbered by their lines in that point's own structure, and angles are in degrees.", "free_energies": "A free energy adds to each method's energy the zero-point and thermal terms of a rigid rotor and harmonic oscillator, with Grimme's free-rotor entropy for soft modes, at 1 mol/L. Each state is the lowest arrangement that was found for it, with no symmetry number or entropy of conformers, so values are for one bond. Changes of conformer and of hydrogen bonds, the moves of protons away from an intermediate's centre or within the reactants' and products' complexes, and a metal's uptake of water are all taken to be fast.", "barriers_and_rates": "The barrier is the largest rise in free energy along the path, from the separate reactants, their complex, or any intermediate that is reached before that rise's top. B3LYP-D4, with estimated thermal terms, judges which minima off the path are so reached. But where such a minimum seemed deep enough to raise the barrier, and its way in lay within about 30 kJ/mol of that top, ωB97M-V at 25 °C settles it for all methods. Every method's barrier is along the path that is lowest by ωB97M-V, which needn't be its own lowest. Rates are Eyring's, with no tunnelling or recrossing. The continuum is that of pure water at 25 °C at every temperature, which is a rough stand-in for a hot or concentrated bath, and its own entropy is counted in the energy. Bringing molecules together costs a gas's entropy here, so a barrier from the separate reactants probably grows too fast with temperature, by roughly 15 kJ/mol in 100 K, and these rates give no reliable activation energy."}, "known_errors": "These calculations missed their check against measurements, in every method. On 31 measured rates of molecules in water, ωB97M-V's barriers are 13 kJ/mol (17%) off on average, which is over a hundredfold in rate. It orders 49 of 53 clearly different pairs of molecules' rates rightly, but its differences are about as far off as the measured ones are large. Against 19 etch rates of Si, Ge and their compounds, each taken as one site's barrier, it's 27 kJ/mol (30%) off, and orders only 16 of 21 clear pairs rightly, so it doesn't predict selectivities. Its 22 activation energies are 30 kJ/mol (51%) too low on average. No molecule tested an oxidation, fluoride's attack on Si, or any bond of Si or Ge but Si–O, and nothing tested HfO₂, ZrO₂, a low-k film or any III–V compound but AlN. For metals, ωB97M-V's barriers are 15 kJ/mol (29%) too low on average for eight exchanges on dissolved Al and Ga. Against nine etch rates of metals' oxides they are 44 (54%) too low, and order only 8 of 14 clear pairs rightly. Water's own path also runs in such a bath, so a barrier above water's doesn't mean that this etchant slows the step. In our own tests, three new searches in place of the one, with an earlier and less thorough way of following them up, moved 102 barriers by 4 kJ/mol (6%) on average, 13 of them by over 10, and by at most 26. Converging and vibrating the structures again in a triple-zeta basis on every atom moved 21 smaller cases' barriers by 1.2 kJ/mol (1.4%) on average, and by at most 4. The forces leave out the grid's response. Adding it, on a finer grid, moved 34 structures' free energies by 0.3 kJ/mol on average (0.4% of a typical barrier), and by at most 3.", "separate_reactants": {"about": "The zero of every level is the cluster alone at 1 mol/L, and the etchant together with its waters at 1 mol/L, each in the continuum. The cluster's form has OH(In) and OH(In)(In) in place of the named form's O(In)(In) and OH₂(In), since none was found that is clearly lower by ωB97M-V. Its metal has taken up no more water there, so the other levels include any that it then binds.", "cluster": {"centre": "In6", "centre's_charge": 1.76, "centre's_neighbours": [{"atoms": "In6–O5", "group": "OH(In), which leaves", "length_ang": 2.104, "bond_order": 0.42, "charge": -0.9, "hydrogen_bonds_accepted": 0}, {"atoms": "In6–O7", "group": "OH", "length_ang": 2.055, "bond_order": 0.54, "charge": -0.9, "hydrogen_bonds_accepted": 1, "angle_from_the_leaving_atom": 103}, {"atoms": "In6–F8", "group": "F", "length_ang": 2.02, "bond_order": 0.5, "charge": -0.69, "hydrogen_bonds_accepted": 0, "angle_from_the_leaving_atom": 108}, {"atoms": "In6–F9", "group": "F", "length_ang": 2.02, "bond_order": 0.49, "charge": -0.69, "hydrogen_bonds_accepted": 0, "angle_from_the_leaving_atom": 108}], "highest_filled_eV": -10.895, "lowest_empty_eV": -0.275, "imaginary_modes_counted_as_real_per_cm": ["20i"]}, "etchant_with_its_waters": {"molecules": "H₃O⁺ + 3 H₂O", "highest_filled_eV": -12.24, "imaginary_modes_counted_as_real_per_cm": ["30i"]}}, "mechanism": "hydrolysis, in which the metal's uptake of water isn't counted as a step of its own", "lowest_path_found": [{"point": "the reactants' complex", "molecules": "In₂H₁₅O₉F₂⁺", "free_energy_at_25_C_kJ_per_mol": {"ωB97M-V": -107.3, "PBE0-D3(BJ)": -80.3, "r²SCAN-D4": -112.0, "LC-ωPBE-D3(BJ)": -91.1, "ωB97M-V in C-PCM": -134.6}, "energy_without_thermal_terms_by_ωB97M-V_kJ_per_mol": -178.1, "centre": "In6", "centre's_charge": 1.64, "centre's_neighbours": [{"atoms": "In6–O5", "group": "OH(In), which leaves", "length_ang": 2.165, "bond_order": 0.37, "charge": -0.9, "hydrogen_bonds_accepted": 0}, {"atoms": "In6–F8", "group": "F", "length_ang": 2.057, "bond_order": 0.44, "charge": -0.72, "hydrogen_bonds_accepted": 0, "angle_from_the_leaving_atom": 94}, {"atoms": "In6–F9", "group": "F", "length_ang": 2.12, "bond_order": 0.36, "charge": -0.67, "hydrogen_bonds_accepted": 1, "angle_from_the_leaving_atom": 94}, {"atoms": "In6–O11", "group": "OH₂", "length_ang": 2.305, "bond_order": 0.26, "charge": -0.71, "hydrogen_bonds_accepted": 0, "angle_from_the_leaving_atom": 178}, {"atoms": "In6–O12", "group": "OH₂", "length_ang": 2.313, "bond_order": 0.24, "charge": -0.72, "hydrogen_bonds_accepted": 0, "angle_from_the_leaving_atom": 91}, {"atoms": "In6–O13", "group": "OH", "length_ang": 2.103, "bond_order": 0.46, "charge": -0.92, "hydrogen_bonds_accepted": 1, "angle_from_the_leaving_atom": 92}]}, {"point": "saddle 1", "what": "Between the two ends of its descents, In6–O5 breaks.", "unstable_mode_per_cm": "80i", "that_mode_mostly_changes": ["O5–In6"], "free_energy_at_25_C_kJ_per_mol": {"ωB97M-V": -58.0, "PBE0-D3(BJ)": -38.4, "r²SCAN-D4": -65.4, "LC-ωPBE-D3(BJ)": -44.7, "ωB97M-V in C-PCM": -81.8}, "energy_without_thermal_terms_by_ωB97M-V_kJ_per_mol": -131.2, "centre": "In6", "centre's_charge": 1.68, "centre's_neighbours": [{"atoms": "In6–O5", "group": "OH(In), which leaves", "length_ang": 3.029, "bond_order": 0.07, "charge": -0.89, "hydrogen_bonds_accepted": 1}, {"atoms": "In6–O7", "group": "OH", "length_ang": 2.061, "bond_order": 0.54, "charge": -0.91, "hydrogen_bonds_accepted": 1, "angle_from_the_leaving_atom": 83}, {"atoms": "In6–F8", "group": "F", "length_ang": 2.034, "bond_order": 0.48, "charge": -0.7, "hydrogen_bonds_accepted": 0, "angle_from_the_leaving_atom": 158}, {"atoms": "In6–F9", "group": "F", "length_ang": 2.094, "bond_order": 0.38, "charge": -0.66, "hydrogen_bonds_accepted": 1, "angle_from_the_leaving_atom": 87}, {"atoms": "In6–O12", "group": "OH₂", "length_ang": 2.186, "bond_order": 0.33, "charge": -0.75, "hydrogen_bonds_accepted": 0, "angle_from_the_leaving_atom": 54}, {"atoms": "In6–O13", "group": "OH₂", "length_ang": 2.284, "bond_order": 0.26, "charge": -0.71, "hydrogen_bonds_accepted": 0, "angle_from_the_leaving_atom": 81}], "other_imaginary_modes_counted_as_real_per_cm": ["70i"]}, {"point": "the products' complex", "molecules": "InH₈O₄F₂⁺ + InH₇O₅", "free_energy_at_25_C_kJ_per_mol": {"ωB97M-V": -77.4, "PBE0-D3(BJ)": -61.3, "r²SCAN-D4": -85.7, "LC-ωPBE-D3(BJ)": -67.0, "ωB97M-V in C-PCM": -97.7}, "energy_without_thermal_terms_by_ωB97M-V_kJ_per_mol": -146.4, "centre": "In6", "centre's_charge": 1.68, "centre's_neighbours": [{"atoms": "In6–O5", "group": "OH(In), which leaves", "length_ang": 3.969, "bond_order": 0, "charge": -0.9, "hydrogen_bonds_accepted": 1}, {"atoms": "In6–O7", "group": "OH₂", "length_ang": 2.273, "bond_order": 0.27, "charge": -0.71, "hydrogen_bonds_accepted": 0}, {"atoms": "In6–F8", "group": "F", "length_ang": 2.088, "bond_order": 0.39, "charge": -0.66, "hydrogen_bonds_accepted": 1}, {"atoms": "In6–F9", "group": "F", "length_ang": 2.047, "bond_order": 0.46, "charge": -0.71, "hydrogen_bonds_accepted": 0}, {"atoms": "In6–O11", "group": "OH₂", "length_ang": 2.172, "bond_order": 0.35, "charge": -0.76, "hydrogen_bonds_accepted": 0}, {"atoms": "In6–O12", "group": "OH₂", "length_ang": 2.178, "bond_order": 0.35, "charge": -0.76, "hydrogen_bonds_accepted": 0}, {"atoms": "In6–O13", "group": "OH₂", "length_ang": 2.274, "bond_order": 0.28, "charge": -0.71, "hydrogen_bonds_accepted": 0}]}], "barrier": {"at_25_C_kJ_per_mol": {"ωB97M-V": 49.4, "PBE0-D3(BJ)": 41.8, "r²SCAN-D4": 46.6, "LC-ωPBE-D3(BJ)": 46.4, "ωB97M-V in C-PCM": 52.7}, "range_over_the_methods_kJ_per_mol": 10.9, "that_range_as_percent_of_ωB97M-V's_barrier": 22, "by_ωB97M-V_it_runs": "from the reactants' complex to saddle 1", "its_parts_by_ωB97M-V_kJ_per_mol": {"energy_in_a_vacuum": 55.7, "the_continuum": -8.8, "zero_point_energy": -0.4, "thermal_enthalpy": -3.2, "minus_T_times_entropy": 6.0}, "the_same_rise_by_the_structures'_B3LYP-D4_kJ_per_mol": 43.1}, "rates": [{"celsius": 25, "barrier_by_ωB97M-V_kJ_per_mol": 49.4, "log10_of_the_rate_per_second_with_1_mol_per_L_of_etchant": {"ωB97M-V": 4.1, "PBE0-D3(BJ)": 5.5, "r²SCAN-D4": 4.6, "LC-ωPBE-D3(BJ)": 4.7, "ωB97M-V in C-PCM": 3.6}}, {"celsius": 80, "barrier_by_ωB97M-V_kJ_per_mol": 50.5, "log10_of_the_rate_per_second_with_1_mol_per_L_of_etchant": {"ωB97M-V": 5.4, "PBE0-D3(BJ)": 6.5, "r²SCAN-D4": 5.8, "LC-ωPBE-D3(BJ)": 5.8, "ωB97M-V in C-PCM": 4.9}}, {"celsius": 160, "barrier_by_ωB97M-V_kJ_per_mol": 52.4, "log10_of_the_rate_per_second_with_1_mol_per_L_of_etchant": {"ωB97M-V": 6.6, "PBE0-D3(BJ)": 7.5, "r²SCAN-D4": 7.0, "LC-ωPBE-D3(BJ)": 7.0, "ωB97M-V in C-PCM": 6.2}}], "net_reaction": {"about": "That bond's reaction with the neutral reagent, between separate molecules in the continuum with no explicit water, each at 1 mol/L but for water, which is pure. The form of [OH][In]([OH])(<-[OH2])[O][In](<-[OH2])([F])[F] that is used has OH(In) and OH(In)(In) in place of the named form's O(In)(In) and OH₂(In), since none was found that is clearly lower by ωB97M-V. Against eight measured equilibria, ωB97M-V's net reactions are 28 kJ/mol (109%) too favourable for the four in which HF replaces a borate's OH, and 6 (47%) off on average for the rest.", "smiles": "O + [OH][In]([OH])(<-[OH2])[O][In](<-[OH2])([F])[F] >> [OH][In](<-[OH2])([F])[F] + [OH][In]([OH])([OH])<-[OH2]", "free_energy_at_25_C_kJ_per_mol": {"ωB97M-V": 40.4, "PBE0-D3(BJ)": 45.1, "r²SCAN-D4": 43.6, "LC-ωPBE-D3(BJ)": 44.7, "CCSD(T)": 40.7, "ωB97M-V in C-PCM": 45.8}, "energy_without_thermal_terms_by_ωB97M-V_kJ_per_mol": 69.8}, "starts_in_the_search": 12183, "series": ["MF₂(H₂O)–OM(OH)₂(H₂O), in which what changes is the element M", "InF₂(H₂O)–OIn(OH)₂(H₂O) with each etchant"], "structures_ang": {"the separate cluster": ["O 1.455 0.121 -2.540", "In 1.327 -0.448 -0.591", "O -0.457 -1.695 -0.460", "O 2.696 -1.339 0.618", "O 0.525 1.261 0.388", "In -1.472 1.503 1.004", "O -2.340 -0.294 0.511", "F -2.217 3.145 0.092", "F -1.458 1.892 2.985", "H 1.943 -0.552 -3.041", "H -0.334 -2.479 0.102", "H 1.163 1.693 0.980", "H 3.524 -1.465 0.128", "H -1.268 -1.174 -0.079", "H -3.086 -0.170 -0.097"], "the reactants' complex": ["O 1.755 1.066 -0.899", "In 1.451 0.314 1.159", "O 3.071 1.372 1.863", "O 2.776 -1.540 0.822", "O -0.103 -0.889 0.357", "In -1.723 -0.190 -0.898", "O 1.000 -0.615 3.222", "F -3.127 -1.370 0.032", "F -2.144 1.487 0.329", "O -0.071 1.866 1.746", "O -3.464 0.464 -2.259", "O -1.450 -1.996 -2.316", "O -0.406 0.837 -2.178", "H 2.073 1.982 -0.928", "H 3.105 1.308 2.829", "H 2.479 -2.102 0.086", "H 3.706 -1.329 0.634", "H 1.287 -1.541 3.298", "H 0.054 -0.620 3.446", "H -0.916 1.784 1.200", "H -0.648 -1.922 -2.860", "H 0.251 2.774 1.631", "H -3.170 0.779 -3.131", "H -4.112 -0.238 -2.441", "H -1.378 -2.853 -1.863", "H -0.398 -1.558 0.994", "H 0.873 1.028 -1.461", "H -0.771 1.702 -2.416"], "saddle 1": ["O 0.279 1.911 -1.373", "In 1.580 0.262 -0.557", "O 3.330 1.349 -0.636", "O 1.905 -0.420 -2.751", "O -0.134 -0.924 -0.524", "In -2.424 0.410 0.942", "O -1.054 0.544 2.477", "F -4.336 0.991 1.323", "F -1.792 2.216 0.092", "O 1.325 0.861 1.579", "O 2.765 -1.606 0.144", "O -2.514 -0.467 -1.058", "O -2.839 -1.765 1.500", "H -0.535 2.078 -0.807", "H 3.618 1.446 -1.555", "H 1.345 -1.176 -2.999", "H 2.815 -0.694 -2.953", "H -1.090 -0.242 3.044", "H 0.753 2.756 -1.429", "H 0.377 0.740 1.951", "H -1.512 -0.731 -1.072", "H 1.585 1.777 1.763", "H 2.245 -2.241 0.666", "H 3.535 -1.386 0.695", "H -2.657 0.188 -1.761", "H 0.035 -1.818 -0.191", "H -3.001 -1.902 2.449", "H -3.605 -2.155 1.043"], "the products' complex": ["O 0.764 2.227 0.344", "In -1.062 1.844 1.270", "O -1.741 2.903 2.888", "O 0.052 0.452 2.652", "O -2.046 0.236 0.371", "In 1.303 -1.713 -0.492", "O 1.965 -1.754 -2.666", "F 0.593 -1.744 1.471", "F 3.062 -2.669 -0.068", "O -2.192 3.281 -0.197", "O -0.519 -0.845 -1.295", "O 2.179 0.276 -0.339", "O 0.365 -3.746 -0.888", "H 0.647 2.814 -0.419", "H -2.364 3.585 2.594", "H 0.268 -0.428 2.217", "H -0.437 0.244 3.464", "H 2.174 -2.643 -3.001", "H 1.305 -1.391 -3.282", "H -1.950 4.217 -0.092", "H 1.569 1.082 -0.051", "H -2.034 3.079 -1.135", "H -1.037 -1.473 -1.824", "H -1.180 -0.405 -0.601", "H 2.967 0.301 0.227", "H -2.849 0.535 -0.082", "H -0.582 -3.791 -0.672", "H 0.781 -4.474 -0.394"]}, "run_times": ["search by a learned potential (OrbMol-v2) plus a model of solvation (28 atoms): 701 s on 32 vCPUs (AMD EPYC).", "convergence of saddles, with the descents to their ends, by B3LYP-D4 in C-PCM water, in PySCF, 3 runs (28 atoms): 488 to 1,073 s each on 16 vCPUs (AMD EPYC).", "relaxation of the lowest candidates by B3LYP-D4 in C-PCM water, in PySCF, 4 runs (28 atoms): 336 to 637 s each on 16 vCPUs (AMD EPYC).", "search by a learned potential (OrbMol-v2) plus a model of solvation, 7 runs (13 to 28 atoms): 68 to 693 s each on 16 vCPUs (AMD EPYC, Intel Xeon).", "vibrations by B3LYP-D4 in C-PCM water, in PySCF, 5 runs (28 atoms): 667 to 1,049 s each on 32 vCPUs (AMD EPYC).", "def2-TZVPD single points in PySCF, in four functionals in SMD water, and in ωB97M-V also in C-PCM and a vacuum, 6 runs (28 atoms): 725 to 1,324 s each on 8 vCPUs (AMD EPYC, Intel Xeon).", "relaxation of the lowest candidates by B3LYP-D4 in C-PCM water, in PySCF, 3 runs (15 atoms): 121 to 357 s each on 8 vCPUs (AMD EPYC, Intel Xeon).", "vibrations by B3LYP-D4 in C-PCM water, in PySCF, 2 runs (15 atoms): 241 to 536 s each on 16 vCPUs (AMD EPYC).", "def2-TZVPD single points in PySCF, in four functionals in SMD water, and in ωB97M-V also in C-PCM and a vacuum, 6 runs (3 to 15 atoms): 18 to 507 s each on 4 vCPUs (AMD EPYC).", "relaxation of the lowest candidates by B3LYP-D4 in C-PCM water, in PySCF, 5 runs (3 to 13 atoms): 17 to 154 s each on 4 vCPUs (AMD EPYC, Intel Xeon).", "vibrations by B3LYP-D4 in C-PCM water, in PySCF, 4 runs (3 to 13 atoms): 7 to 196 s each on 4 vCPUs (AMD EPYC, Intel Xeon).", "search by a learned potential (OrbMol-v2) plus a model of solvation, 3 runs (3 to 10 atoms): 10 to 211 s each on 4 vCPUs (AMD EPYC)."]}